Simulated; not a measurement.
{"formula": "In4SnS8", "space_group": "R3m", "property": "band gap under pressure", "method": {"name": "r²SCAN, from cells of slightly less and more volume with the shape and atoms relaxed, at 0 K", "program": "dft", "known_error": "In our tests of r²SCAN on nine mostly stiff crystals without moments, the gap's dE/d ln V was on average 1.0 eV from the measured one and its dE/dP 7 meV per GPa, though a soft crystal's error per GPa can be many times that."}, "notes": ["The slopes leave out spin–orbit coupling, which can change them."], "values": {"gap_slope_with_pressure_meV_per_GPa": 76.3, "gap_slope_with_log_volume_eV": -4.27, "least_direct_gap_slope_with_log_volume_eV": -4.38, "hydrostatic_bulk_modulus_GPa": 55.9}, "structure": {"cell": {"a": 7.594, "c": 18.581}, "sites": [["In", "3a", 0, 0, 0], ["In", "9b", 0.1541, 0.8459, 0.4657], ["Sn", "3a", 0, 0, 0.6203], ["S", "3a", 0, 0, 0.3831], ["S", "3a", 0, 0, 0.8668], ["S", "9b", 0.1543, 0.8457, 0.7147], ["S", "9b", 0.1715, 0.8285, 0.2159]], "relaxed_in": "r²SCAN", "starting_structure": "a calculated one from the Materials Project"}, "ground_state": {"method": "r²SCAN", "program": "dft", "energy_above_hull_meV_per_atom": 19, "band_gap_eV": 0.78, "band_gap_with_spin_orbit_eV": 0.77, "magnetic_order": "none"}, "notes_on_the_results": {"notes": ["With 2% less and more volume (steps of 0.02 in ln V), and the shape and atoms relaxed, the pressure changes by +1.17 and −1.07 GPa, which is a bulk modulus of 55.9 GPa. Each 1% of volume changes a by 0.35% and c by 0.31%.", "The r²SCAN gap changes by +84 meV when squeezed and by −87 meV when stretched, so dE/d ln V is −4.27 eV and dE/dP is 76.3 meV per GPa.", "The least direct gap changes by +87 meV when squeezed and by −89 meV when stretched, so its dE/d ln V is −4.38 eV and its dE/dP is 78.4 meV per GPa.", "The remaining notes are on the crystal's structure and ground state.", "At its size, the gap in r²SCAN is typically 20 to 40% too narrow, by our tests, and can be under half the real one."]}, "run_times": {"this_property": ["r²SCAN relaxation in a fixed cell, 5 runs (13 atoms, 5×5×5 k-mesh): from 7 s (1 step) to 20 s (5 steps) on 16 vCPUs (AMD EPYC), summing to 68 s.", "r²SCAN single point with band energies, 3 runs (13 atoms, 4×4×4 k-mesh, bands at 14 k-points): 16 to 25 s each on 4 vCPUs, summing to 60 s.", "Together these used 22 vCPU-minutes."]}}